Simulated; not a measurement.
{"material": "amorphous Ta₀.₉Sn₀.₁O₂.₄₅ on GaN", "family": "amorphous insulators on GaN and silicon carbide", "design": {"channel": "GaN", "host": "Ta", "guest": "Sn", "share": 0.1, "nitrogen": 0}, "what": "one cell of amorphous Ta₀.₉Sn₀.₁O₂.₄₅", "formula": "Sn3Ta26O71", "method": "Quenched from the melt with the learned potential PET-MAD, which also gave the vibrations, and relaxed with its cell in r²SCAN (our DFT code). The gap with vibrations is from one snapshot, so its difference from the gap at rest is noisy. A gap is at Γ. It passes over one filled level for every 20 anions, and up to as many empty ones that are spread over fewer than ten atoms. The optical permittivity is from r²SCAN in VASP.", "check_against_measurements": {"summary": "Barriers for holes were compared with 18 photoemission values from three groups, mostly of simple oxides on GaN. A change of insulator within one group's values was 0.63 eV off, against 1.03 eV for predicting no change, but among the metal oxides alone it was hardly better than predicting no change. Barriers for electrons failed the same check (1.6 eV off, no better than no change), and oxynitrides, the interface's own dipole and the other properties are unchecked.", "properties": {"barrier for holes": {"bar": "missed, with an error in a change of 0.63 eV, where 0.5 was allowed and predicting no change gives 1.03", "least_change_taken_as_resolved": "0.65 eV"}}, "failed": {"barrier for electrons": "an error in a change of 1.63 eV, against a bar of 0.50 and 1.60 for predicting no change"}}, "known_limit": "Against 12 measured cases on GaN and SiC, ten of this method's conduction edges were within about 0.8 eV, as often high as low. MgO's was about 3 eV too low, and that of an oxide of Al and Ti 1.5 eV too high. So a change in the barrier for electrons between insulators was no better than predicting none.", "caveats": ["By our own rule, a cell is partly crystallised if its cations' strongest Bragg peak is over half a perfect crystal's. Glassy ones have 0.15 to 0.4 of it, and some lie between.", "The hybrid's gaps of these glasses can miss those of real films by about 2 eV either way. Silica's is 9.9 eV against a measured 8.9 (Afanas'ev and Stesmans, 2000), and MgO's barriers on GaN are 2.3 eV for holes and 0.1 for electrons, against a measured 1.2 and 2.8 (Supardan and colleagues, 2019)."], "quench_ps": 13.8, "partly_crystallised": false, "density_g_cm3": 6.645, "optical_permittivity_zz": 3.668, "gap_ev": {"r2scan": 3.938, "hse06": 5.019, "dielectric_dependent_pbe0": 6.0, "dielectric_dependent_pbe0_with_vibrations": 5.808}, "cations": {"Sn": {"anions_around": 5.333, "median_bond_angstrom": 2.015}, "Ta": {"anions_around": 5.462, "median_bond_angstrom": 1.945}}, "largest_force_left_ev_angstrom": 0.025, "structure_from_learned_potential": {"lattice_angstrom": [[11.611, 0.0, 0.0], [0.0, 11.611, 0.0], [0.0, 0.0, 11.611]], "sites_fractional": [["O", 0.5751, 0.8411, 0.3739], ["Ta", 0.4412, 0.8177, 0.292], ["O", 0.6767, 0.0111, 0.6522], ["O", 0.9487, 0.8173, 0.4558], ["Ta", 0.1669, 0.2449, 0.4355], ["O", 0.728, 0.7764, 0.5742], ["O", 0.8102, 0.5321, 0.0727], ["Ta", 0.4911, 0.3962, 0.083], ["O", 0.9462, 0.5617, 0.4725], ["O", 0.3374, 0.051, 0.8798], ["Ta", 0.3858, 0.9336, 0.9953], ["O", 0.1779, 0.1997, 0.769], ["O", 0.0426, 0.0265, 0.3774], ["O", 0.0101, 0.7066, 0.0523], ["O", 0.6303, 0.2801, 0.0508], ["Ta", 0.4342, 0.7593, 0.7294], ["Ta", 0.9047, 0.9395, 0.3564], ["Ta", 0.1871, 0.9374, 0.4076], ["O", 0.2919, 0.051, 0.1046], ["Ta", 0.1002, 0.2672, 0.9069], ["O", 0.3264, 0.7187, 0.3574], ["O", 0.7183, 0.4076, 0.8415], ["O", 0.7622, 0.0487, 0.0144], ["Sn", 0.4135, 0.1537, 0.4978], ["O", 0.2567, 0.0949, 0.4411], ["O", 0.0183, 0.9347, 0.0619], ["O", 0.767, 0.9649, 0.4371], ["O", 0.5115, 0.2534, 0.3968], ["O", 0.2156, 0.2336, 0.2688], ["O", 0.9725, 0.6162, 0.2438], ["O", 0.8971, 0.0686, 0.654], ["O", 0.1213, 0.9867, 0.5779], ["Ta", 0.1351, 0.8424, 0.6676], ["O", 0.5264, 0.0357, 0.0036], ["O", 0.7638, 0.1951, 0.4882], ["O", 0.345, 0.9343, 0.3486], ["O", 0.5831, 0.6868, 0.7605], ["O", 0.3786, 0.5047, 0.4225], ["O", 0.1428, 0.8649, 0.2633], ["O", 0.1949, 0.8124, 0.5099], ["Ta", 0.6224, 0.5772, 0.319], ["Ta", 0.1344, 0.7951, 0.114], ["Sn", 0.5574, 0.3684, 0.7768], ["O", 0.0866, 0.9571, 0.7775], ["O", 0.8933, 0.8304, 0.2304], ["O", 0.8909, 0.407, 0.2458], ["O", 0.3915, 0.6172, 0.657], ["O", 0.5974, 0.6286, 0.4703], ["Ta", 0.6385, 0.1416, 0.9656], ["Ta", 0.0022, 0.4924, 0.343], ["O", 0.5095, 0.2145, 0.8598], ["O", 0.3786, 0.1199, 0.66], ["O", 0.8543, 0.038, 0.2281], ["O", 0.5332, 0.0376, 0.4767], ["O", 0.085, 0.1979, 0.5658], ["O", 0.3872, 0.3546, 0.7189], ["O", 0.9819, 0.1716, 0.8462], ["Ta", 0.8653, 0.945, 0.0955], ["Ta", 0.6327, 0.9173, 0.5216], ["O", 0.0032, 0.3925, 0.8743], ["O", 0.1998, 0.4876, 0.5992], ["O", 0.2405, 0.8507, 0.0069], ["Sn", 0.8932, 0.6993, 0.5644], ["O", 0.7386, 0.1769, 0.8315], ["O", 0.0142, 0.7383, 0.6781], ["O", 0.0971, 0.2215, 0.0612], ["O", 0.4131, 0.2588, 0.1183], ["Ta", 0.7464, 0.1596, 0.6507], ["O", 0.4941, 0.4411, 0.9317], ["O", 0.7943, 0.8007, 0.0475], ["O", 0.723, 0.2545, 0.2457], ["O", 0.3042, 0.3028, 0.5022], ["O", 0.6859, 0.4379, 0.3978], ["O", 0.8577, 0.29, 0.6857], ["Ta", 0.3469, 0.4706, 0.586], ["O", 0.4443, 0.8623, 0.136], ["O", 0.618, 0.4571, 0.1793], ["Ta", 0.6691, 0.2798, 0.3907], ["O", 0.4962, 0.8449, 0.6127], ["Ta", 0.8504, 0.3182, 0.842], ["O", 0.4434, 0.8348, 0.8799], ["O", 0.6125, 0.2514, 0.6527], ["O", 0.2691, 0.2748, 0.9458], ["O", 0.7433, 0.6549, 0.2611], ["O", 0.7998, 0.5815, 0.6527], ["Ta", 0.3491, 0.189, 0.8005], ["Ta", 0.3095, 0.5749, 0.2841], ["Ta", 0.2579, 0.2013, 0.1169], ["Ta", 0.8664, 0.6752, 0.1305], ["O", 0.0436, 0.3381, 0.3954], ["Ta", 0.7801, 0.3765, 0.1343], ["O", 0.2279, 0.6707, 0.162], ["O", 0.8504, 0.2955, 0.0178], ["O", 0.3764, 0.4804, 0.1607], ["O", 0.4919, 0.6472, 0.2509], ["O", 0.2695, 0.7954, 0.739], ["Ta", 0.6474, 0.6181, 0.6286], ["O", 0.5708, 0.4763, 0.6431], ["Ta", 0.0476, 0.0945, 0.6912], ["O", 0.165, 0.5127, 0.3226]]}, "structure_after_r2scan": {"lattice_angstrom": [[11.608, -0.05, 0.144], [-0.05, 11.903, -0.024], [0.144, -0.024, 11.209]], "sites_fractional": [["O", 0.5763, 0.8412, 0.3761], ["Ta", 0.4425, 0.813, 0.298], ["O", 0.6707, 0.0226, 0.6553], ["O", 0.937, 0.8143, 0.4555], ["Ta", 0.1645, 0.2518, 0.4344], ["O", 0.7173, 0.7823, 0.5853], ["O", 0.8163, 0.5275, 0.0735], ["Ta", 0.4959, 0.3914, 0.0827], ["O", 0.9421, 0.569, 0.4824], ["O", 0.3399, 0.0621, 0.8868], ["Ta", 0.3846, 0.9435, 0.0019], ["O", 0.183, 0.1941, 0.7648], ["O", 0.0378, 0.0177, 0.3857], ["O", 0.014, 0.7014, 0.0428], ["O", 0.6332, 0.2737, 0.054], ["Ta", 0.4232, 0.7597, 0.7331], ["Ta", 0.9014, 0.9355, 0.3536], ["Ta", 0.184, 0.9362, 0.4108], ["O", 0.2926, 0.0529, 0.1202], ["Ta", 0.1038, 0.2682, 0.9028], ["O", 0.3277, 0.7129, 0.3668], ["O", 0.7255, 0.408, 0.8313], ["O", 0.7635, 0.042, 0.0019], ["Sn", 0.406, 0.1451, 0.4791], ["O", 0.2517, 0.0987, 0.4182], ["O", 0.0158, 0.9252, 0.0489], ["O", 0.7641, 0.9631, 0.4397], ["O", 0.51, 0.2533, 0.3953], ["O", 0.2076, 0.2507, 0.2617], ["O", 0.9729, 0.619, 0.2451], ["O", 0.9018, 0.0601, 0.6498], ["O", 0.1469, 0.987, 0.5882], ["Ta", 0.128, 0.8388, 0.6747], ["O", 0.5271, 0.0406, 0.0073], ["O", 0.7807, 0.1868, 0.4754], ["O", 0.3466, 0.9244, 0.3676], ["O", 0.5671, 0.6892, 0.7753], ["O", 0.3821, 0.501, 0.4187], ["O", 0.1395, 0.8629, 0.2626], ["O", 0.1726, 0.8067, 0.5084], ["Ta", 0.6179, 0.5751, 0.3202], ["Ta", 0.1337, 0.7907, 0.1111], ["Sn", 0.5697, 0.3608, 0.765], ["O", 0.0768, 0.9549, 0.7851], ["O", 0.8899, 0.8256, 0.2247], ["O", 0.8996, 0.4092, 0.2507], ["O", 0.39, 0.6195, 0.6531], ["O", 0.5912, 0.6361, 0.4732], ["Ta", 0.6428, 0.1402, 0.9637], ["Ta", 0.0031, 0.5, 0.3497], ["O", 0.52, 0.2095, 0.8474], ["O", 0.3798, 0.1181, 0.6507], ["O", 0.855, 0.0289, 0.2204], ["O", 0.5319, 0.0372, 0.4712], ["O", 0.0812, 0.1864, 0.5607], ["O", 0.3958, 0.3473, 0.715], ["O", 0.9837, 0.1743, 0.8431], ["Ta", 0.8634, 0.9349, 0.0833], ["Ta", 0.6277, 0.9216, 0.5266], ["O", 0.0086, 0.391, 0.8696], ["O", 0.207, 0.4807, 0.6128], ["O", 0.2396, 0.8588, 0.0077], ["Sn", 0.8816, 0.7043, 0.5718], ["O", 0.7425, 0.184, 0.8232], ["O", 0.9993, 0.7449, 0.6885], ["O", 0.0978, 0.2105, 0.0562], ["O", 0.413, 0.2586, 0.1183], ["Ta", 0.7652, 0.1547, 0.6403], ["O", 0.5033, 0.4301, 0.9259], ["O", 0.7968, 0.7903, 0.0367], ["O", 0.7221, 0.2703, 0.2643], ["O", 0.3021, 0.3004, 0.5014], ["O", 0.6761, 0.4433, 0.4107], ["O", 0.8715, 0.2856, 0.677], ["Ta", 0.3535, 0.469, 0.5882], ["O", 0.4422, 0.8665, 0.1406], ["O", 0.6206, 0.4559, 0.1793], ["Ta", 0.6643, 0.2873, 0.4208], ["O", 0.4883, 0.8464, 0.6155], ["Ta", 0.8562, 0.3211, 0.8376], ["O", 0.437, 0.8471, 0.88], ["O", 0.635, 0.2676, 0.6179], ["O", 0.2716, 0.28, 0.942], ["O", 0.7424, 0.6495, 0.2623], ["O", 0.7863, 0.5905, 0.6641], ["Ta", 0.3555, 0.1906, 0.794], ["Ta", 0.3116, 0.5777, 0.2807], ["Ta", 0.2586, 0.2006, 0.1127], ["Ta", 0.868, 0.6707, 0.1257], ["O", 0.0488, 0.3553, 0.416], ["Ta", 0.7834, 0.3755, 0.1435], ["O", 0.2333, 0.6744, 0.1575], ["O", 0.8514, 0.2957, 0.0185], ["O", 0.3812, 0.4812, 0.1554], ["O", 0.4927, 0.6497, 0.247], ["O", 0.2564, 0.7852, 0.7485], ["Ta", 0.6353, 0.6262, 0.6368], ["O", 0.5625, 0.4831, 0.646], ["Ta", 0.0522, 0.0898, 0.6952], ["O", 0.1658, 0.5205, 0.3222]]}, "run_times": ["r²SCAN and HSE06 on the channel's crystal in our DFT code (4 atoms): 11 s on 16 vCPUs (Intel Xeon).", "melt, quench and vibrations of the glass with PET-MAD, 6 runs (100 atoms): 911 to 2,819 s each on 4 vCPUs (AMD EPYC, Intel Xeon).", "r²SCAN relaxation of the glass in our DFT code, 6 runs (100 atoms): 251 to 577 s each on 16 vCPUs (Intel Xeon).", "levels of the glass in our DFT code, once with HSE06 and twice with dielectric-dependent PBE0, 6 runs (100 atoms): 369 to 763 s each on 16 vCPUs (Intel Xeon).", "melt and quench of the insulator on the channel with PET-MAD, 10 runs (284 atoms): 1,287 to 4,388 s each on 16 vCPUs (AMD EPYC).", "r²SCAN relaxation of the stack in our DFT code, 10 runs (374 atoms): 562 to 1,865 s each on 16 vCPUs (Intel Xeon)."]}